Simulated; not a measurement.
{"title": "Mg (adatom) + In (top layer) → Mg (top layer) + In (adatom), on InN(11-20), with its path", "sort": "an adatom's exchange into the top layer", "process": "epitaxy on InN from the vapour, or its doping, pretreatment or contamination", "equation": "Mg (adatom) + In (top layer) → Mg (top layer) + In (adatom)", "surface": "InN(11-20): the unreconstructed a-plane. It is clean. Before the step it holds one adatom, in the lowest place that was found outside the top layer. The displaced atom ends wherever the lowest path that was found leaves it, which needn't be its own lowest place.", "series": [{"series": "an adatom's exchange into the top layer, as the crystal changes (dopant: Mg; its sublattice: cation sites; face: (11-20); cover: none)", "what_changes": "the crystal", "here": "InN"}, {"series": "an adatom's exchange into the top layer, as the face changes (dopant: Mg; its sublattice: cation sites; crystal: InN; cover: none)", "what_changes": "the face", "here": "(11-20)"}, {"series": "an adatom's exchange into the top layer, as the dopant changes (its sublattice: cation sites; crystal: InN; face: (11-20); cover: none)", "what_changes": "the dopant", "here": "Mg"}], "method": {"slab": "The slab has 5 atomic layers, and was built at the bulk's r²SCAN+rVV10 lattice constants. Its lowest layer is held, as is the underside's ending of H. The top's reconstruction and cover were chosen, and weren't tested against others. For this record DFT relaxed all but the 32 held atoms of the slab's 97 (In₄₀MgN₄₀H₁₆), in a periodic cell of 12.25 by 11.41 Å at 90° (1.40 nm²) that is 22.5 Å high.", "dft": "Plane-wave PAW DFT in our DFT code, with a cutoff of 510 eV (around which the plane waves fade out), a 2×2 mesh of k-points shifted from Γ by 0.5 and 0.5 of a step, Gaussian smearing of 0.02 eV and a dipole correction. Structures were converged on r²SCAN+rVV10's own forces, to 0.03 eV/Å unless a doubt says otherwise, by our optimiser, in which a learned potential only chooses the next point. Each energy is then a single point with a search for lower electronic states, magnetic ones included. The values in HSE06-D3(BJ), rev-vdW-DF2 and RPBE are such single points on r²SCAN+rVV10's structures, and not those methods' own minima or saddles. RPBE has no dispersion term, so can put a state that dispersion binds, as it does a large adsorbed molecule, far too high.", "search": "Paths were searched with the potential PET-MAD (PET-MAD-S 1.6, learned from r²SCAN without spin), with D3(BJ) added. It relaxed 30 chains of images to 6 given ends, and found 26 paths, repeats included. 3 of the lowest paths were then tried in DFT. The record gives one that runs downhill from the gas if there is one, and otherwise the lowest, preferring those without side reactions. Each saddle has a negative curvature in DFT, and was followed down on both sides. A lower path, or another reaction altogether, may exist.", "zero_point_terms": "They are harmonic, from the vibrations of 6 atoms at and around the reacting bonds, with all the others held. Each is for r²SCAN+rVV10's own states, and needn't suit a method whose value is between others.", "warnings": "The optimiser's points go through the program's interface for dynamics, which can warn of a trajectory's energy whenever the search jumps to an unrelated structure. A real change of electronic state at a given structure shows against its single point, and is then listed as a doubt."}, "known_errors": ["This sort of step hasn't been checked against measurements. Where 17 of our saddles' energies from the gas were set against experiments, mostly for small molecules on silicon and metals, r²SCAN+rVV10 was off by 0.38 eV on average (70% of their mean size), and too low in 16. On the same structures the error was 0.30 eV (55%) in rev-vdW-DF2, 0.28 eV (51%) in RPBE.", "In 94 random steps of this kind, a second search with two to four times the tries found a path more than 0.1 eV lower, or one with no barrier, in 6, where barriers averaged 1.0 eV. Six slower ones hadn't ended, and neither search can find a mechanism that wasn't among its routes.", "On our structures, mostly of non-metals, VASP's single points repeated 133 of r²SCAN+rVV10's barriers to 0.008 eV on average (1% of their mean size), and 159 reaction energies to 0.012 eV (1%). A finer k-mesh moved such values by under 0.01 eV on average (under 1%), and by 0.17 eV at most.", "Energies are electronic ones, extrapolated to no smearing, with no zero-point, thermal or entropy terms and no spin–orbit coupling. They hold for this slab and coverage, and the slab's size wasn't varied for this case."], "reacting_bonds": {"site_and_mechanism": "the Mg adatom takes a top In atom's place, and pushes it out onto the surface"}, "outcome": "5 saddles were found on the path.", "values": [{"quantity": "barrier", "definition": "The energy of saddle 3 less that of the surface before the step. It's the path's largest rise from a minimum to a later saddle.", "eV": {"r²SCAN+rVV10": 0.44, "HSE06-D3(BJ)": 0.6, "rev-vdW-DF2": 0.38, "RPBE": 0.38}, "agreement": "The slab's 3 methods with dispersion span 0.22 eV, or 50% of r²SCAN+rVV10's value.", "zero_point_term_to_add_eV": {"r²SCAN+rVV10": -0.02}}, {"quantity": "reverse barrier", "definition": "The energy of saddle 3 less that of the path's end. It's the largest such rise on the way back from the path's end. In RPBE, another of the path's saddles or minima gives a larger value, which is the one given.", "eV": {"r²SCAN+rVV10": 1.61, "HSE06-D3(BJ)": 1.78, "rev-vdW-DF2": 1.58, "RPBE": 1.69}, "agreement": "The slab's 3 methods with dispersion span 0.20 eV, or 12% of r²SCAN+rVV10's value.", "zero_point_term_to_add_eV": {"r²SCAN+rVV10": -0.04}}, {"quantity": "reaction energy", "definition": "The energy of the path's end less that of the surface before the step. It's negative where the step releases energy. The product is the minimum in which this path ends, and may not be the lowest.", "eV": {"r²SCAN+rVV10": -1.17, "HSE06-D3(BJ)": -1.18, "rev-vdW-DF2": -1.19, "RPBE": -1.28}, "agreement": "The slab's 3 methods with dispersion agree on the sign, and span 0.02 eV, or 2% of r²SCAN+rVV10's value. RPBE, without dispersion, has the same sign as r²SCAN+rVV10.", "zero_point_term_to_add_eV": {"r²SCAN+rVV10": 0.01}}], "rate_constants": {"about": "log₁₀ of rates in s⁻¹ over one saddle at one site, by harmonic transition-state theory. Each takes its method's energies, and r²SCAN+rVV10's quantum vibrations of the atoms that the zero-point terms cover, with those under 50 cm⁻¹ raised to that. The spread is that of the methods with dispersion. It isn't the whole error, since tunnelling, other paths, anharmonic motion and the other atoms' entropy are left out. None is given where a barrier is too low for the theory, or from a molecule that the method binds by under 3kT. They haven't been checked against measurements, and aren't rates of growth or etching.", "tables": [{"of": "From the surface before the step over saddle 3.", "rates": [{"celsius": 400, "log10_per_second": {"r²SCAN+rVV10": 9.2, "HSE06-D3(BJ)": 8.0, "rev-vdW-DF2": 9.6, "RPBE": 9.6}, "spread_in_decades": 1.6}, {"celsius": 550, "log10_per_second": {"r²SCAN+rVV10": 9.8, "HSE06-D3(BJ)": 8.8, "rev-vdW-DF2": 10.2, "RPBE": 10.2}, "spread_in_decades": 1.4}, {"celsius": 700, "log10_per_second": {"r²SCAN+rVV10": 10.2, "HSE06-D3(BJ)": 9.4, "rev-vdW-DF2": 10.5, "RPBE": 10.5}, "spread_in_decades": 1.1}]}, {"of": "Backwards from the path's end over saddle 3.", "rates": [{"celsius": 400, "log10_per_second": {"r²SCAN+rVV10": 0.5, "HSE06-D3(BJ)": -0.8, "rev-vdW-DF2": 0.8, "RPBE": 0.1}, "spread_in_decades": 1.6}, {"celsius": 550, "log10_per_second": {"r²SCAN+rVV10": 2.7, "HSE06-D3(BJ)": 1.6, "rev-vdW-DF2": 2.9, "RPBE": 2.3}, "spread_in_decades": 1.3}, {"celsius": 700, "log10_per_second": {"r²SCAN+rVV10": 4.2, "HSE06-D3(BJ)": 3.3, "rev-vdW-DF2": 4.4, "RPBE": 3.9}, "spread_in_decades": 1.1}]}]}, "notes": ["HSE06-D3(BJ)'s values are less sure, since the program warned of saddle 5 (dispersion reference change)."], "states": {"about": "All of these are r²SCAN+rVV10's, unless a key names another method. An atom's number is its place in the cell, and a bonded neighbour is any atom within about 1.3 times the sum of the covalent radii, which at a saddle can be a mere contact. Energies count from the surface before the step, with any arriving gas far away. An imaginary wavenumber is from DFT's curvature along a direction that the optimiser's model gave, so its size is a lower limit. Atoms' moments are Hirshfeld's. A slab's gap and edges are those of the whole thin slab at its k-points, surface states and underside included, so they aren't the material's own. Those points omit Γ, so they can overstate even the slab's gap, and serve only to compare states. The dipole is the whole cell's, and is positive where its positive end is on top.", "in_order": [{"state": "the surface before the step", "is": "a minimum", "energy_eV": 0.0, "bonded_neighbours_Å": {"In14": "N16 2.11, N11 2.13, N28 2.27, Mg97 2.81", "Mg97": "N12 1.99, In14 2.81, In30 3.21, In10 3.33"}, "bader_charges_e": {"In14": 0.82, "Mg97": 1.14}, "gap_eV": {"r²SCAN+rVV10": 0.92, "HSE06-D3(BJ)": 1.33}, "band_edges_from_the_vacuum_eV": {"r²SCAN+rVV10": {"highest_filled": -4.57, "lowest_empty": -3.65}, "HSE06-D3(BJ)": {"highest_filled": -4.72, "lowest_empty": -3.39}}, "dipole_e_Å": 0.7}, {"state": "the path's start", "is": "a minimum", "energy_eV": 0.0}, {"state": "saddle 1", "is": "a saddle", "energy_eV": 0.15, "imaginary_wavenumber_per_cm": 27, "bonded_neighbours_Å": {"In14": "N16 2.09, N11 2.10, N28 2.20, Mg97 3.12", "Mg97": "N12 2.00, In30 3.10, In14 3.12, In2 3.18, In13 3.49"}, "bader_charges_e": {"In14": 1.09, "Mg97": 1.06}, "moments_muB": {"cell": 0.0, "In2": -0.15, "In14": 0.14}, "gap_eV": {"r²SCAN+rVV10": 0.83, "HSE06-D3(BJ)": 1.15}, "dipole_e_Å": 0.64, "other_bonds_since_the_reactants": "In2–Mg97 formed"}, {"state": "intermediate 1", "is": "a minimum", "energy_eV": 0.12, "other_bonds_since_the_reactants": "In2–Mg97 formed, and In14–Mg97 parted"}, {"state": "saddle 2", "is": "a saddle", "energy_eV": 0.18, "imaginary_wavenumber_per_cm": 70, "bonded_neighbours_Å": {"In14": "N11 2.06, N16 2.09, N28 2.14, Mg97 3.26", "Mg97": "N12 2.07, In2 2.75, In30 2.99, In14 3.26, In13 3.42"}, "bader_charges_e": {"In14": 1.29, "Mg97": 1.33}, "gap_eV": {"r²SCAN+rVV10": 0.71, "HSE06-D3(BJ)": 1.03}, "dipole_e_Å": 0.61, "other_bonds_since_the_reactants": "In2–Mg97 formed, and In10–Mg97 parted"}, {"state": "intermediate 2", "is": "a minimum", "energy_eV": 0.02, "other_bonds_since_the_reactants": "N16–Mg97 and N32–Mg97 formed, and In10–Mg97 parted"}, {"state": "saddle 3", "is": "a saddle", "energy_eV": 0.44, "imaginary_wavenumber_per_cm": 45, "bonded_neighbours_Å": {"In14": "N11 2.08, N16 2.27", "Mg97": "N16 2.18, N12 2.21, N28 2.34, N32 2.43"}, "bader_charges_e": {"In14": 0.71, "Mg97": 1.65}, "gap_eV": {"r²SCAN+rVV10": 0.6, "HSE06-D3(BJ)": 0.84}, "dipole_e_Å": 0.45, "other_bonds_since_the_reactants": "N16–Mg97, N28–Mg97 and N32–Mg97 formed, and In14–N28 parted"}, {"state": "intermediate 3", "is": "a minimum", "energy_eV": 0.29, "other_bonds_since_the_reactants": "N16–Mg97 and N28–Mg97 formed, and In14–N28 parted"}, {"state": "saddle 4", "is": "a saddle", "energy_eV": 0.3, "imaginary_wavenumber_per_cm": 41, "bonded_neighbours_Å": {"In14": "N11 2.10, N16 2.60", "Mg97": "N28 2.02, N16 2.03, N12 2.62"}, "bader_charges_e": {"In14": 0.52, "Mg97": 1.67}, "gap_eV": {"r²SCAN+rVV10": 1.07, "HSE06-D3(BJ)": 1.54}, "dipole_e_Å": 0.47, "other_bonds_since_the_reactants": "N16–Mg97 and N28–Mg97 formed, and In10–Mg97, N12–Mg97, In14–N16 and In14–N28 parted"}, {"state": "intermediate 4", "is": "a minimum", "energy_eV": -1.15, "bonded_neighbours_Å": {"In14": "N11 2.14, In1 3.30, In29 3.41, Mg97 3.38", "Mg97": "N16 1.97, N28 2.02, N11 2.08, In14 3.38"}, "bader_charges_e": {"In14": 0.6, "Mg97": 1.68}, "gap_eV": {"r²SCAN+rVV10": 1.29, "HSE06-D3(BJ)": 1.95}, "dipole_e_Å": 0.62, "other_bonds_since_the_reactants": "N11–Mg97, N16–Mg97 and N28–Mg97 formed, and In10–Mg97, N12–Mg97, In14–N16, In14–N28 and In14–Mg97 parted"}, {"state": "saddle 5", "is": "a saddle", "energy_eV": -1.15, "imaginary_wavenumber_per_cm": 14, "bonded_neighbours_Å": {"In14": "N11 2.13, In29 3.40", "Mg97": "N16 1.97, N28 2.03, N11 2.08"}, "bader_charges_e": {"In14": 0.6, "Mg97": 1.68}, "gap_eV": {"r²SCAN+rVV10": 1.28, "HSE06-D3(BJ)": 1.94}, "dipole_e_Å": 0.62, "other_bonds_since_the_reactants": "N11–Mg97, N16–Mg97 and N28–Mg97 formed, and In10–Mg97, N12–Mg97, In14–N16, In14–N28 and In14–Mg97 parted"}, {"state": "the path's end", "is": "a minimum", "energy_eV": -1.17, "bonded_neighbours_Å": {"In14": "N11 2.12, In13 3.11, In29 3.30, In9 3.46", "Mg97": "N16 1.97, N28 2.04, N11 2.08"}, "bader_charges_e": {"In14": 0.62, "Mg97": 1.68}, "gap_eV": {"r²SCAN+rVV10": 1.27, "HSE06-D3(BJ)": 1.93}, "dipole_e_Å": 0.64, "other_bonds_since_the_reactants": "N11–Mg97, In13–In14, N16–Mg97 and N28–Mg97 formed, and In10–Mg97, N12–Mg97, In14–N16, In14–N28 and In14–Mg97 parted"}]}, "structures": {"about": "Positions in Å of the reacting groups and the atoms that hold them, with the vacuum along +z. The slab is periodic in its plane, so two bonded atoms may be printed a cell apart. The minima and saddles are r²SCAN+rVV10's.", "the path's start": "In2 6.99 11.62 14.31; In9 13.05 5.91 14.36; In10 6.96 5.78 14.28; N11 13.24 7.94 14.56; N12 7.22 7.87 14.60; In13 17.53 8.73 14.33; In14 11.25 8.67 14.68; N16 11.22 10.77 14.54; N28 10.23 7.92 12.78; In29 14.26 8.60 12.84; In30 8.22 8.60 12.71; N32 8.17 10.75 12.76; Mg97 8.75 8.11 15.84", "saddle 1": "In2 7.10 11.54 14.50; In9 13.08 5.89 14.34; In10 6.99 5.82 14.31; N11 13.26 7.93 14.55; N12 7.22 7.91 14.55; In13 17.52 8.76 14.31; In14 11.30 8.70 14.51; N16 11.21 10.79 14.55; N28 10.22 7.91 12.77; In29 14.29 8.61 12.82; In30 8.21 8.60 12.66; N32 8.17 10.75 12.76; Mg97 8.45 8.94 15.74", "saddle 2": "In2 7.10 11.62 14.71; In9 13.14 5.85 14.33; In10 7.04 5.91 14.34; N11 13.39 7.89 14.55; N12 7.37 7.99 14.58; In13 17.64 8.82 14.34; In14 11.49 8.64 14.28; N16 11.07 10.65 14.60; N28 10.24 7.89 12.71; In29 14.40 8.61 12.80; In30 8.22 8.61 12.61; N32 8.12 10.75 12.81; Mg97 8.57 9.43 15.46", "saddle 3": "In2 6.93 11.69 14.31; In9 13.21 5.83 14.36; In10 7.09 6.00 14.34; N11 13.58 7.84 14.65; N12 7.41 8.10 14.46; In13 17.64 8.78 14.30; In14 11.64 8.43 15.14; N16 11.05 10.54 14.55; N28 10.16 8.02 12.88; In29 14.34 8.61 12.84; In30 8.12 8.49 12.39; N32 8.21 10.67 12.86; Mg97 9.24 9.32 14.60", "saddle 4": "In2 7.00 11.62 14.30; In9 13.10 5.95 14.38; In10 7.10 5.95 14.31; N11 13.61 7.90 14.71; N12 7.48 8.02 14.49; In13 17.70 8.73 14.32; In14 12.38 8.81 16.14; N16 11.15 10.47 14.56; N28 10.12 7.92 12.73; In29 14.35 8.61 12.87; In30 8.10 8.58 12.47; N32 8.18 10.74 12.73; Mg97 9.97 8.83 14.52", "saddle 5": "In2 6.97 11.59 14.33; In9 13.08 5.85 14.30; In10 6.97 5.87 14.33; N11 13.28 7.92 14.54; N12 7.21 7.91 14.54; In13 17.58 8.73 14.32; In14 14.41 8.82 16.11; N16 11.24 10.65 14.52; N28 10.27 7.91 12.79; In29 14.30 8.62 12.72; In30 8.24 8.59 12.79; N32 8.17 10.76 12.77; Mg97 11.37 8.69 14.29", "the path's end": "In2 6.98 11.60 14.33; In9 13.05 5.82 14.27; In10 6.95 5.88 14.33; N11 13.32 7.89 14.55; N12 7.21 7.91 14.55; In13 17.57 8.74 14.39; In14 14.92 8.21 15.92; N16 11.25 10.65 14.52; N28 10.28 7.91 12.81; In29 14.30 8.62 12.70; In30 8.25 8.59 12.81; N32 8.17 10.76 12.77; Mg97 11.41 8.69 14.33"}, "run_times": ["relaxations with the learned potential PET-MAD and D3(BJ), 5 runs (97 atoms): 58 to 73 s each on 8 vCPUs (Intel Xeon).", "r²SCAN+rVV10 relaxation in our DFT code, with the learned potential PET-MAD choosing the steps, 6 runs (97 atoms): 47 to 477 s each on 16 vCPUs (AMD EPYC, Intel Xeon).", "r²SCAN+rVV10 single point in our DFT code, with a search for lower electronic states, 25 runs (97 atoms): 108 to 849 s each on 16 vCPUs (AMD EPYC, AMD EPYC 9R45, Intel Xeon).", "search for the step's paths with the learned potential PET-MAD and D3(BJ) (97 atoms): 2,625 s on 16 vCPUs (AMD EPYC).", "r²SCAN+rVV10 search for saddles and their ends in our DFT code, with the learned potential PET-MAD choosing the steps, 2 runs (97 atoms): 2,139 to 7,478 s each on 16 vCPUs (AMD EPYC).", "rev-vdW-DF2 single point in our DFT code, with a search for lower electronic states (97 atoms): 112 s on 16 vCPUs (AMD EPYC).", "RPBE single point in our DFT code, with a search for lower electronic states (97 atoms): 145 s on 16 vCPUs (AMD EPYC).", "HSE06-D3(BJ) single point in our DFT code, with a search for lower electronic states (97 atoms): 1,009 s on 16 vCPUs (Intel Xeon).", "rev-vdW-DF2 single points on 7 structures in our DFT code, with a search for lower electronic states (97 atoms): 2,151 s on 16 vCPUs (Intel Xeon).", "RPBE single points on 7 structures in our DFT code, with a search for lower electronic states (97 atoms): 2,001 s on 16 vCPUs (Intel Xeon).", "HSE06-D3(BJ) single points on 7 structures in our DFT code, with a search for lower electronic states (97 atoms): 3,585 s on 32 vCPUs (Intel Xeon).", "r²SCAN+rVV10 force constants by finite differences in our DFT code, 8 runs (97 atoms): 479 to 6,949 s each on 16 vCPUs (AMD EPYC, Intel Xeon)."]}